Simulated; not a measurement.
{"formula": "Pr3RuO7", "space_group": "Amm2", "property": "altermagnetism and spin splitting", "method": {"name": "r²SCAN", "program": "our DFT code", "known_error": "Its classing of a given order agreed with a second analysis for all 137 antiferromagnets in our tests, so it is as sure as the calculated order and structure."}, "notes": ["These values belong to the calculated collinear order, which may well not be the real one, and another order would have others.", "The class leaves out the moments of the 4f electrons that are held in the core, and so holds only while those have no order of their own.", "The remaining notes are on the crystal's structure and ground state.", "Pr is calculated as trivalent, with its 4f electrons held in the core, so their moment and levels are left out. Its PAW file is pslibrary's, regenerated with an added f projector that was set by agreement with VASP.", "Pr's filled 4f level can really lie above the anions' bands, and narrow the gap greatly.", "r²SCAN can choose the wrong magnetic order, or give one to a crystal that really has none."], "caution": "The crystal's structure or ground state is in some doubt; see the notes after the results.", "values": {"is_altermagnet_without_4f_moments": false, "largest_spin_moment_within_a_sphere_without_4f_moments_μB": 1.53, "best_other_order_less_best_altermagnet_meV_per_magnetic_atom": -6.8}, "structure": {"cell": {"a": 7.563, "b": 11.047, "c": 7.537}, "sites": [["Pr", "4c", 0.2476, 0, 0], ["Pr", "4d", 0, 0.2177, 0.3402], ["Pr", "4e", 0.5, 0.2241, 0.7189], ["Ru", "4c", 0.2515, 0, 0.533], ["O", "2a", 0, 0, 0.4578], ["O", "2b", 0.5, 0, 0.6184], ["O", "4d", 0, 0.1329, 0.058], ["O", "4e", 0.5, 0.1306, 0], ["O", "8f", 0.2107, 0.124, 0.7196], ["O", "8f", 0.2938, 0.1259, 0.3618]], "relaxed_in": "r²SCAN", "starting_structure": "a measured one from the Crystallography Open Database"}, "ground_state": {"method": "r²SCAN", "program": "our DFT code", "energy_above_hull_meV_per_atom": 0, "magnetic_order_without_4f_moments": "antiferromagnetic"}, "notes_on_the_results": {"notes": ["In the calculated order, spins are parallel out to 3.76 Å, and opposed in all of the Ru–Ru pairs at 3.80 Å. The real crystal's pattern can be another.", "It isn't an altermagnet, since a translation takes one spin's atoms to the other's, which makes the two spins' bands the same at every k-point. Of the orders that were searched, the best altermagnet lies 6.8 meV per Ru higher. That compares the best order of each sort on the structure and k-points of the search's rougher runs, and so leaves out what each gains by relaxing.", "The remaining notes are on the crystal's structure and ground state.", "The crystal's relaxation began in space group Cmcm with 22 atoms in the primitive cell, and didn't keep that symmetry.", "The pattern of the opposed spins is in doubt, since the order that was lowest in rougher runs seems to lack a change of structure by which the ground state gained.", "Without a U, the gap in r²SCAN of a compound with moments on an open d shell can be several times too narrow.", "The ground state leaves out spin–orbit coupling, which is strong on Ru, and can change or remove the moments, and with them the order and any gap."]}}